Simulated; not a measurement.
{"formula": "Na2PbTeSe", "space_group": "Cmcm", "property": "spin–orbit splittings at the band edges", "method": {"name": "r²SCAN with spin–orbit coupling", "program": "dft", "known_error": "In our tests on 11 semiconductors with no atom heavier than tellurium, r²SCAN's split-off energies were typically 5% under the measured ones (in Carrier and Wei, arXiv:cond-mat/0403409), while its gaps are usually too narrow, and its spin splittings have had only one test against measurement (Sakano et al., arXiv:1205.3005)."}, "notes": ["The bands, and so the gap, were made self-consistent with spin–orbit coupling, with no atom moved.", "The crystal has an inversion, which with time reversal keeps every level twofold, so no band's spins are split.", "Coordinates of k are in the reciprocal axes of the conventional cell.", "The remaining notes are on the crystal's structure and ground state.", "Without spin–orbit coupling, the gap in r²SCAN+rVV10 of a compound of Pb, Bi or Po can be far wider than the real one, as it is in PbTe and Bi₂Te₃.", "With spin–orbit coupling a gap in r²SCAN+rVV10 is usually too narrow, so it needn't be nearer the real one than the gap without."], "caution": "Some of these results are doubtful; see the notes after them.", "values": {"r²SCAN_gap_without_the_coupling_eV": 0.79, "r²SCAN_gap_with_the_coupling_eV": 0.3, "valence_top_at": "zone-boundary point k = (0.5, 0.5, 0)", "conduction_bottom_at": "zone-boundary point k = (0, 1, 0)", "valence_spin_splitting_meV": 0, "valence_spin_splitting_coefficient_α_eV_Å": 0, "conduction_spin_splitting_meV": 0, "conduction_spin_splitting_coefficient_α_eV_Å": 0}, "structure": {"cell": {"a": 4.58, "b": 16.683, "c": 8.4}, "sites": [["Na", "8f", 0, 0.1678, 0.0144], ["Pb", "4c", 0, 0.5174, 0.25], ["Te", "4c", 0, 0.7014, 0.25], ["Se", "4a", 0, 0, 0]], "relaxed_in": "r²SCAN+rVV10", "starting_structure": "a calculated one from the Alexandria database"}, "ground_state": {"method": "r²SCAN+rVV10", "program": "dft", "energy_above_hull_meV_per_atom": 78, "magnetic_order": "none"}, "notes_on_the_results": {"notes": ["In so narrow a gap the coupling may have inverted the bands, which this calculation doesn't check.", "Without the coupling, neither edge is a threefold level that lies clear of the other bands, so no split-off energy is given."]}, "run_times": {"this_property": ["r²SCAN single point, 2 runs (10 atoms): 10 s (45 k-points) and 24 s (144 k-points) on 4 vCPUs (Intel Xeon).", "r²SCAN single point with band energies (10 atoms, 80 k-points, bands at 96 k-points): 14 s on 16 vCPUs (Intel Xeon).", "r²SCAN single point with band energies (10 atoms, 80 k-points, bands at 17 k-points): 15 s on 4 vCPUs (Intel Xeon).", "r²SCAN+SOC single point with band energies (10 atoms, 48 k-points, with a search for the band edges over many further k-points): 13 s on 16 vCPUs (Intel Xeon).", "Together these used 10 vCPU-minutes."]}}